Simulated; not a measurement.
{"formula": "Co2SbTe", "space_group": "P-6m2", "property": "magnetocrystalline anisotropy and orbital moments", "method": {"name": "r²SCAN with spin–orbit coupling, in the projected form, by second variation, summed by tetrahedra", "program": "dft", "known_error": "On 20 ferromagnetic metals in our tests, given their measured structures and orders, it had the measured easy direction for 16 and the anisotropy constant within a factor of two for 10, but another order can reverse its sign. r²SCAN has no unique form for spins that can tilt. On 60 random magnets with small cells, in the DFT code but with smearing, older PAW data and coarser k-meshes, the spin–orbit part in its multicollinear form, which we trust less, differed from the projected form's by a median of 21%, and had the other sign for 6. In the projected form, second variation came within 10% of self-consistent runs for 56 of the 58 of those that had both."}, "notes": ["The anisotropy field is 2K/M, the magnetic hardness is √(K/μ₀M²), and the bound on the energy product is for a coercivity as large as that field.", "The anisotropy is for 0 K, and includes the dipolar energy. We haven't tested the orbital moments against measurements.", "The remaining notes are on the crystal's structure and ground state.", "r²SCAN can give a metal moments that are too large, or that the real one lacks, and can choose the wrong order.", "r²SCAN puts the magnetic metals Cr, Fe and Co too low in energy beside many of their compounds, so this crystal's energy above the hull may be too high."], "caution": "Some of these results are doubtful; see the notes after them.", "structure": {"cell": {"a": 4.084, "c": 5.059}, "sites": [["Co", "2g", 0, 0, 0.2424], ["Sb", "1c", "1/3", "2/3", 0], ["Te", "1f", "2/3", "1/3", 0.5]], "relaxed_in": "r²SCAN", "starting_structure": "a calculated one from the Materials Project"}, "values": {"anisotropy_constant_MJ_per_m3": 0.4, "anisotropy_energy_meV_per_magnetic_atom": 0.09, "easy_axis": "c", "direction_is_clear_of_the_k_point_error": true, "anisotropy_field_T": 2.3, "magnetic_hardness_parameter": 1.64, "bound_on_the_energy_product_kJ_per_m3": 37, "spin_magnetisation_T": 0.43, "orbital_moments_μB": {"spins along c": {"Co": 0.056, "Sb": 0.015, "Te": 0.012}, "spins along a": {"Co": 0.081, "Sb": 0.006, "Te": 0.012}}}, "ground_state": {"method": "r²SCAN", "program": "dft", "energy_above_hull_meV_per_atom": 114, "magnetic_order": "ferromagnetic"}, "notes_on_the_results": {"notes": ["Spin–orbit coupling is added to the collinear state by second variation. In r²SCAN the spin moments within atomic spheres are Co 1.51, Sb −0.11 μB.", "The easy axis is c. Spins at right angles to it, along a, cost 0.090 meV per magnetic atom more, so K = 0.395 MJ/m³, to within about 0.156 from the k-points and how they are summed.", "In meV per magnetic atom, the energy along a less that along c is made of +0.107 from spin–orbit coupling in second variation with smearing, −0.034 from removing the smearing and +0.017 from the dipolar fields between the atoms (without a sample's shape). Half the change in each element's spin–orbit energy is Co −0.389, Sb +0.079, Te +0.434. That splits what two elements cause together equally between them, and would add up to the first part if second order were exact.", "Orbital moments are means over a site's atoms, projected on orthogonalised (Löwdin) atomic orbitals, in second variation, and positive where parallel to the atom's spin.", "The elements' parts nearly cancel, so second variation may be far off a self-consistent result.", "The dipolar part is summed over the spin density of the run without spin–orbit coupling. It leaves out each atom's field on itself, taking an atom to be all the points that lie nearest to it.", "In its projected form, r²SCAN sees the spin density only along the direction that is being tested, so a tilt of the spins away from that direction has no exchange field.", "The finest k-mesh has 17,496 points. The directions' energies are summed on it by tetrahedra, which have no smearing but converge more slowly with the k-mesh. The density, the spin and orbital moments and the elements' shares have a Gaussian smearing of 0.1 eV. The PAW data and the cutoff, of 561 eV, are the defaults of the DFT code."]}, "run_times": {"this_property": ["r²SCAN single point (4 atoms, 648 k-points, spin-polarised): 12 s on 4 vCPUs (Intel Xeon).", "NumPy and SciPy, dipolar sum over the spin density: 1 s on 4 vCPUs (Intel Xeon).", "r²SCAN single point with force-theorem magnetic anisotropy, continued from the converged state, 2 runs (4 atoms, 648 k-points, spin-polarised): 80 s (5,184-point k-mesh for the non-self-consistent bands) and 2.6 min (17,496-point k-mesh for the non-self-consistent bands) on 4 vCPUs (Intel Xeon).", "Together these used 17 vCPU-minutes."]}}